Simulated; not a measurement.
{"formula": "Ce5Mg41", "space_group": "I4/m", "property": "electric field gradients and quadrupole couplings", "method": {"name": "r²SCAN", "program": "dft", "known_error": "In our tests on 74 crystals, none a known magnet or with a U, 83 quadrupole couplings lay typically 10% from the measured ones, but small ones can be far off, and in four salts with nearly degenerate d orbitals Fe's Mössbauer splittings were mostly 1.6 to 3 times too large."}, "notes": ["The gradients are for atoms at rest. Vzz is the tensor's principal value of largest size. A coupling is the size of eQVzz/h, for the isotope's tabulated quadrupole moment Q (Stone, IAEA, INDC(NDS)-0833, 2021). A site's number counts its element's sites in the structure's order.", "Spin–orbit coupling is left out, which can move the gradients at and beside Ce. In our tests it moved some heavy elements' by next to nothing, and Bi's in Bi₂Se₃ by over half.", "The gradients are those of the magnetic state, whose order, uneven filling of the orbitals or slight distortion can give a site a gradient or an asymmetry that the structure's symmetry forbids. Where it makes a site's atoms differ, the largest is given. An NQR line leaves out the hyperfine field of that order, which would split it.", "The remaining notes are on the crystal's structure and ground state.", "r²SCAN leaves the 4f electron of trivalent Ce at the Fermi level, which can make an insulator a metal. A partly filled 4f shell has several states in r²SCAN, and a calculation can end in one that is up to 0.1 eV per atom above the lowest.", "r²SCAN can give a metal moments that are too large, or that the real one lacks, and can choose the wrong order."], "caution": "Some of these results are doubtful; see the notes after them.", "structure": {"cell": {"a": 14.748, "c": 10.386}, "sites": [["Ce", "2a", 0, 0, 0], ["Ce", "8h", 0.2379, 0.4298, 0], ["Mg", "2b", 0, 0, 0.5], ["Mg", "8f", 0.25, 0.25, 0.25], ["Mg", "8h", 0.0116, 0.5967, 0], ["Mg", "8h", 0.1219, 0.2219, 0], ["Mg", "8h", 0.2159, 0.6607, 0], ["Mg", "16i", 0.0613, 0.7717, 0.1465], ["Mg", "16i", 0.0768, 0.1364, 0.3085], ["Mg", "16i", 0.0768, 0.3673, 0.2569]], "relaxed_in": "r²SCAN", "starting_structure": "a measured one from the Crystallography Open Database"}, "values": {"sites": {"Ce1": {"Vzz_1e21_V_per_m2": null}, "Ce2": {"Vzz_1e21_V_per_m2": null}, "Mg1": {"Vzz_1e21_V_per_m2": 0.64, "asymmetry": 0.0, "Vzz_axis": "along c", "isotope": "25Mg", "quadrupole_coupling_size_MHz": 3.1, "highest_NQR_line_MHz": 0.929}, "Mg2": {"Vzz_1e21_V_per_m2": 0.93, "asymmetry": 0.91, "Vzz_axis": "at 69° to its shortest bond (to Mg)", "isotope": "25Mg", "quadrupole_coupling_size_MHz": 4.47, "highest_NQR_line_MHz": 1.2}, "Mg3": {"Vzz_1e21_V_per_m2": -0.45, "asymmetry": 0.09, "Vzz_axis": "at right angles to c", "isotope": "25Mg", "quadrupole_coupling_size_MHz": 2.16, "highest_NQR_line_MHz": 0.646}, "Mg4": {"Vzz_1e21_V_per_m2": -0.63, "asymmetry": 0.2, "Vzz_axis": "at right angles to c", "isotope": "25Mg", "quadrupole_coupling_size_MHz": 3.04, "highest_NQR_line_MHz": 0.905}, "Mg5": {"Vzz_1e21_V_per_m2": 0.27, "asymmetry": 0.35, "Vzz_axis": "at right angles to c", "isotope": "25Mg", "quadrupole_coupling_size_MHz": 1.29, "highest_NQR_line_MHz": 0.379}, "Mg6": {"Vzz_1e21_V_per_m2": 0.65, "asymmetry": 0.71, "Vzz_axis": "at 61° to its shortest bond (to Mg)", "isotope": "25Mg", "quadrupole_coupling_size_MHz": 3.12, "highest_NQR_line_MHz": 0.867}, "Mg7": {"Vzz_1e21_V_per_m2": -0.62, "asymmetry": 0.14, "Vzz_axis": "at right angles to c", "isotope": "25Mg", "quadrupole_coupling_size_MHz": 2.97, "highest_NQR_line_MHz": 0.888}, "Mg8": {"Vzz_1e21_V_per_m2": 0.91, "asymmetry": 0.31, "Vzz_axis": "at 79° to its shortest bond (to Mg)", "isotope": "25Mg", "quadrupole_coupling_size_MHz": 4.37, "highest_NQR_line_MHz": 1.29}}}, "ground_state": {"method": "r²SCAN", "program": "dft", "energy_above_hull_meV_per_atom": 0, "magnetic_order": "ferromagnetic", "kind_of_order_is_decided_in_this_method": false}, "notes_on_the_results": {"notes": ["In 10²¹ V/m², Vzz comes out as +7.13 (asymmetry 0.00) at Ce1 and +2.33 (asymmetry 0.70) at Ce2. That isn't given as a value, since the f shell may be partly filled, and this calculation can't be relied on for which of its orbitals are filled.", "At Mg3, a coarser mesh of k-points changes the gradient by 6%.", "At Mg4, a coarser mesh of k-points changes the gradient by 6%.", "At Mg5, a coarser mesh of k-points changes the gradient by 9%.", "Where the asymmetry is near 1, Vzz's sign and axis say little.", "The remaining notes are on the crystal's structure and ground state.", "The magnetic order is undecided, since the runs disagree on how the lowest states rank."]}, "run_times": {"this_property": ["r²SCAN single point with electric field gradients (46 atoms, 96 k-points, spin-polarised): 28 min on 32 vCPUs (Intel Xeon).", "r²SCAN single point with electric field gradients (46 atoms, 45 k-points, spin-polarised): 40 min on 16 vCPUs (Intel Xeon).", "Together these used 26 vCPU-hours."]}}